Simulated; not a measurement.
{"formula": "MgNbF6", "space_group": "C2/m", "property": "magnetic ordering temperature, exchange couplings and magnons", "method": {"name": "r²SCAN fit to collinear orders' energies, with a classical Monte Carlo", "program": "The DFT code and UppASD 6.0.2", "known_error": "On insulators in our tests, it came within a quarter of the measured ordering temperature for 8 of 17, and was mostly too high."}, "notes": ["These values belong to the calculated collinear order, which may well not be the real one, and another order would have others.", "The couplings are from the energies of collinear orders, with the relaxed crystal held. 14 runs were made, in cells of up to 64 atoms. The k-meshes have 24 to 45 points.", "The Curie–Weiss temperature is much rougher than an ordering temperature, and can have the wrong sign where couplings compete.", "A coupling's neighbours are the number of such pairs that an atom of its first site has, on average.", "With the same couplings, quantum spins S would have mean-field and Curie–Weiss temperatures (S + 1)/S times as large as these classical ones.", "The remaining notes are on the crystal's structure and ground state.", "r²SCAN can choose the wrong magnetic order, or give one to a crystal that really has none."], "caution": "The crystal's structure or ground state is in some doubt; see the notes after the results.", "structure": {"cell": {"a": 9.07, "b": 5.698, "c": 5.331, "beta": 122.88}, "sites": [["Mg", "2a", 0, 0, 0], ["Nb", "2d", 0, 0.5, 0.5], ["F", "4i", 0.252, 0, 0.1492], ["F", "8j", 0.0427, 0.2465, 0.2945]], "relaxed_in": "r²SCAN", "starting_structure": "a calculated one, made by putting other elements into a structure from the Materials Project or the Crystallography Open Database and relaxing it with the learned potential PET-OMat"}, "values": {"curie_temperature_K": 0.94, "mean_field_temperature_K": 1.3, "curie_weiss_temperature_K": 1.3, "model_keeps_the_order": true, "magnon_bandwidth_meV": 1.4, "spin_wave_stiffness_meV_Å2": 2.8, "exchange_stiffness_pJ_per_m": 0.01, "mean_spins_with_what_they_induce_μB": {"Nb": 1.0}, "chief_couplings": [{"pair": "Nb–Nb", "distance_Å": 5.33, "neighbours": 2, "J_meV": 0.01}, {"pair": "Nb–Nb", "distance_Å": 5.36, "neighbours": 4, "J_meV": 0.02}, {"pair": "Nb–Nb", "distance_Å": 5.55, "neighbours": 4, "J_meV": 0.06}, {"pair": "Nb–Nb", "distance_Å": 5.7, "neighbours": 2, "J_meV": -0.01}, {"pair": "Nb–Nb", "distance_Å": 7.8, "neighbours": 4, "J_meV": 0.0}, {"pair": "Nb–Nb", "distance_Å": 9.07, "neighbours": 2, "J_meV": 0.0}]}, "ground_state": {"method": "r²SCAN", "program": "dft", "energy_above_hull_meV_per_atom": 11, "magnetic_order": "ferromagnetic", "kind_of_order_is_decided_in_this_method": false}, "notes_on_the_results": {"notes": ["They are fitted to E = −Σ J e·e over pairs of unit vectors, so a positive J favours parallel spins. There are 7 couplings, out to 9.1 Å, which take in those of longer bonds. Of the couplings, 1 is too small to tell from none, and taken as none. The fit misses the energies by 0.00 meV per spin, where those energies span 0.34 meV per spin.", "All of one atom's couplings add up to: Nb +0.33 meV.", "In the model this order is stable against every small turn, so no spiral, canting or other order lies lower.", "The magnons are from linear spin-wave theory without anisotropy. Their stiffness is the geometric mean of three principal values that run from 1.9 to 6.1 meV Å².", "The remaining notes are on the crystal's structure and ground state.", "The crystal's relaxation began in space group Fm-3m with 8 atoms in the primitive cell, and didn't keep that symmetry.", "The magnetic order is undecided, since the lowest states are too close to rank with confidence.", "Without a U, the gap in r²SCAN of a compound with moments on an open d shell can be several times too narrow."]}, "run_times": {"this_property": ["r²SCAN single point, 14 runs (spin-polarised): from 13 s (32 atoms, 45 k-points) to 73 s (64 atoms, 24 k-points) on 16 vCPUs (AMD EPYC), summing to 7.1 min.", "UppASD, classical Heisenberg Monte Carlo temperature scan with the model's ground state and spin waves (4 spins and 36 couplings per cell, supercells of some thousands of spins): 24 s on 16 vCPUs (AMD EPYC).", "Together these used 2.0 vCPU-hours."]}}